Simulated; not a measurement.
{"formula": "Sc2WO6", "space_group": "P321", "property": "Seebeck coefficient against doping and temperature", "of": {"carriers": "electrons"}, "method": {"name": "Boltzmann equation at a constant relaxation time, on HSE06's bands with spin–orbit coupling, as our own script fitted them to its levels and r²SCAN's", "program": "The DFT code and BoltzTraP2 26.3.1", "known_error": "In our only tests with gaps over 1 eV in r²SCAN, on three oxides and TiCoSb, whose gaps reach 2.2 eV, it fell short of all 14 measured coefficients, typically by a third."}, "notes": ["BoltzTraP2 interpolated the bands from 43 k-points that symmetry leaves distinct, and misses further points near the edges by about 4 meV.", "Each mass is that of one parabolic band with as many electrons and the same conductivity or Seebeck coefficient.", "The values without an axis are for grains of all orientations side by side.", "While one sign of carrier conducts, the coefficient depends on how the relaxation time changes with energy, and not on its length. The second set of values has scattering in proportion to the density of states, which in doped crystals missed measurements by more, nearly always falling short, and sometimes had the wrong sign.", "The highest power factor is sought among the dopings of 10¹⁷ to 10²¹ per cm³ that give the coefficient the carriers' own sign, and leave the Fermi level within 0.5 eV of the gap.", "Doping only moves the Fermi level in the static crystal's bands, which is crude at 10²¹ per cm³. Phonon drag and polarons are left out, and whether the crystal can be so doped or so heated isn't calculated.", "The remaining notes are on the crystal's structure and ground state.", "In a wide-gap oxide of Ti, V, Nb, Ta, Mo or W, the gap in r²SCAN is typically 0 to 15% below the measured edge of absorption, by our tests."], "structure": {"cell": {"a": 8.737, "c": 4.773}, "sites": [["Sc", "3e", 0.3665, 0, 0], ["Sc", "3f", 0.7027, 0, 0.5], ["W", "1a", 0, 0, 0], ["W", "2d", "1/3", "2/3", 0.4995], ["O", "6g", 0.0891, 0.2094, 0.2226], ["O", "6g", 0.1245, 0.5805, 0.2746], ["O", "6g", 0.2229, 0.4568, 0.7248]], "relaxed_in": "r²SCAN", "starting_structure": "a guess, made by putting other elements into another crystal's structure, and relaxing or resizing it with learned potentials"}, "values": {"net_doping_per_cm3": [1e+18, 1e+19, 1e+20, 1e+21], "seebeck_coefficient_microvolt_per_K": {"300 K": [-587, -389, -195, -33], "600 K": [-662, -464, -268, -91], "900 K": [-718, -520, -323, -139]}, "seebeck_coefficient_with_scattering_by_density_of_states_microvolt_per_K": {"300 K": [-545, -347, -152, 23], "600 K": [-611, -413, -215, -24], "900 K": [-662, -463, -265, -71]}, "seebeck_coefficient_by_axis_microvolt_per_K": {"a": {"300 K": [-595, -396, -200, -20], "600 K": [-658, -460, -262, -75], "900 K": [-709, -510, -313, -126]}, "c": {"300 K": [-576, -378, -187, -51], "600 K": [-668, -470, -276, -110], "900 K": [-731, -533, -336, -155]}}, "conductivity_over_relaxation_time_1e18_per_ohm_m_s": {"300 K": [0.011, 0.11, 1.1, 6.9], "600 K": [0.0081, 0.08, 0.77, 5.1], "900 K": [0.0051, 0.051, 0.5, 3.7]}, "conductivity_over_relaxation_time_by_axis_1e18_per_ohm_m_s": {"a": {"300 K": [0.0097, 0.097, 0.99, 6.0], "600 K": [0.0071, 0.07, 0.68, 4.2], "900 K": [0.0043, 0.043, 0.42, 3.0]}, "c": {"300 K": [0.014, 0.14, 1.4, 8.5], "600 K": [0.01, 0.1, 0.96, 6.7], "900 K": [0.0067, 0.067, 0.65, 5.1]}}, "fermi_level_above_the_conduction_band_bottom_eV": {"300 K": [-0.12, -0.06, 0.01, 0.14], "600 K": [-0.29, -0.18, -0.05, 0.1], "900 K": [-0.51, -0.33, -0.15, 0.06]}, "conductivity_mass_in_electron_masses": {"300 K": [2.5, 2.5, 2.5, 4.1], "600 K": [3.5, 3.5, 3.7, 5.6], "900 K": [5.5, 5.5, 5.7, 7.6]}, "seebeck_mass_in_electron_masses": {"300 K": [2.1, 2.1, 2.0, 1.1], "600 K": [1.9, 1.8, 1.8, 1.6], "900 K": [1.9, 1.9, 1.9, 1.8]}, "highest_power_factor_over_relaxation_time_1e10_W_per_m_K2_s": {"300 K": 4.4, "600 K": 6.6, "900 K": 7.9}, "doping_at_that_power_factor_per_cm3": {"300 K": 2e+20, "600 K": 3e+20, "900 K": 5e+20}, "seebeck_coefficient_at_that_power_factor_microvolt_per_K": {"300 K": -161, "600 K": -182, "900 K": -188}, "gap_of_these_bands_eV": 4.48}, "ground_state": {"method": "r²SCAN", "program": "dft", "energy_above_hull_meV_per_atom": 0, "magnetic_order": "none"}, "notes_on_the_results": {"notes": ["The bands are r²SCAN's, corrected by a fit to HSE06's own levels at 36 k-points. Near the edges the fit misses a point that is left out of it by about 2 meV, on average.", "The bands have a gap of 4.48 eV, against a gap of 3.43 eV in r²SCAN with spin–orbit coupling.", "Within 0.3 eV of their bottom, the conduction bands have minima at Γ (one valley) and at K (2 valleys, in one spin–orbit branch, 0.23 eV higher). Valleys with a barrier of under 15 meV between them count as one. Where the coupling parts the spins, a valley that is named for a point may lie beside it."]}, "run_times": {"this_property": ["r²SCAN+SOC single point with band energies, 3 runs (27 atoms, 36 k-points): from 23 s (bands at 6 k-points) to 70 s (bands at 56 k-points) on 16 vCPUs (AMD EPYC), summing to 2.1 min.", "Gaussian-process model of a hybrid's correction to the bands, 3 runs: 2 to 3 s each on 4 vCPUs (Intel Xeon), summing to 7 s.", "HSE06+SOC single point with band energies, 5 runs (27 atoms, 16 k-points, bands at 6 k-points, light settings): 2.6 to 6.8 min each on 32 vCPUs, summing to 21 min.", "BoltzTraP2, band interpolation and Boltzmann transport (27 atoms, 52 bands, 43 irreducible k-points): 14 s on 4 vCPUs (Intel Xeon).", "BoltzTraP2, band interpolation and search for valleys (27 atoms, 52 bands, 43 irreducible k-points): 3 s on 4 vCPUs (Intel Xeon).", "Together these used 12 vCPU-hours."]}}